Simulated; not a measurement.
{"formula": "Fe3PdAs4", "space_group": "Pm", "property": "magnetic ground state among collinear orders", "method": {"name": "r²SCAN", "program": "dft", "known_error": "On metals of V to Ni other than oxides and halides in our tests, it told rightly whether a magnet has a net moment or is an antiferromagnet in 82 of 96, made strong magnets' net moments 14% too large on average, and gave moments to 13 of 22 that have no magnetic order. Its competing phases and elements may have used any of our builds. Put on one zero, their energies agreed within 0.13 meV per atom in nine of ten, but about one magnetic run in fifty ended in another state."}, "notes": ["The moments are spins alone, and a site's is that within a sphere whose radius is about 0.4 of its atom's shortest bond.", "A label such as Fe1 counts that element's sites, in the structure's order.", "The polarisation is averaged over about 0.1 eV.", "Moments that are too large can reverse the polarisation's sign, as they do in iron.", "r²SCAN puts the magnetic metals Cr, Fe and Co too low in energy beside many of their compounds, so one that has been made can seem unstable, most of all where that element is among its competing phases.", "In our tests r²SCAN made most magnetic metals' net moments too large, a few by over half. A weak moment can be several times too large, and even a large one may not be real."], "caution": "Some of these results are doubtful; see the notes after them.", "values": {"magnetic_order": "ferrimagnetic", "kind_of_order_is_decided_in_this_method": true, "net_moment_μB_per_formula_unit": 1.93, "magnetisation_T": 0.19, "site_moments_μB": {"Fe1": 2.36, "Fe2": -2.27, "Fe3": 2.05, "As4": -0.04}, "spin_polarisation_at_fermi_level_percent": 56, "list_of_orders": [{"order": "the ground state's order (spins opposed in all of the Fe1–Fe2 pairs at 2.86 Å, all at 2.87 Å, all of the Fe2–Fe3 pairs at 3.06 Å and all at 4.06 Å)", "energy_meV_per_magnetic_atom": 0}, {"order": "spins opposed in all of the Fe1–Fe2 pairs at 2.86 Å, all at 2.87 Å, none of the Fe2–Fe3 pairs at 3.06 Å and all at 4.06 Å", "energy_meV_per_magnetic_atom": 28}, {"order": "spins opposed in all of the Fe1–Fe2 pairs at 2.86 Å, all at 2.87 Å, all of the Fe2–Fe3 pairs at 3.06 Å and none at 4.06 Å", "energy_meV_per_magnetic_atom": 38}]}, "structure": {"cell": {"a": 5.619, "b": 3.44, "c": 6.204, "beta": 90.07}, "sites": [["Fe", "1a", 0, 0, 0], ["Fe", "1a", 0.4985, 0, 0.9095], ["Fe", "1b", 0.5086, 0.5, 0.5023], ["Pd", "1b", 0.0109, 0.5, 0.4126], ["As", "1a", 0.3161, 0, 0.2773], ["As", "1a", 0.7848, 0, 0.6392], ["As", "1b", 0.2181, 0.5, 0.7903], ["As", "1b", 0.7075, 0.5, 0.1236]], "relaxed_in": "r²SCAN", "starting_structure": "a guess, made by putting other elements into another crystal's structure, and relaxing or resizing it with learned potentials"}, "ground_state": {"method": "r²SCAN", "program": "dft", "energy_above_hull_meV_per_atom": 59}, "notes_on_the_results": {"notes": ["By their coarse meshes of k-points, the list's energies can be several meV off.", "Spins are opposed in all of the Fe1–Fe2 pairs at 2.86 Å and in all at 2.87 Å.", "This is the lowest state found from 30 collinear starts. The list's distances and energies, per Fe, are from rougher runs with fewer k-points, on the structure relaxed from parallel spins. Some spins of a parallel start turned over by themselves, so there is no relaxed parallel state to compare with. The list leaves out further states, from +38 up."]}}